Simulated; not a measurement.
{"formula": "AcAlSeO6", "space_group": "P312", "property": "spin–orbit splittings at the band edges", "method": {"name": "r²SCAN with spin–orbit coupling", "program": "dft", "known_error": "In our tests on 11 semiconductors with no atom heavier than tellurium, r²SCAN's split-off energies were typically 5% under the measured ones (in Carrier and Wei, arXiv:cond-mat/0403409), while its gaps are usually too narrow, and its spin splittings have had only one test against measurement (Sakano et al., arXiv:1205.3005)."}, "notes": ["The bands, and so the gap, were made self-consistent with spin–orbit coupling, with no atom moved.", "Coordinates of k are in the reciprocal axes of the conventional cell.", "The remaining notes are on the crystal's structure and ground state.", "The gap in r²SCAN is typically 20 to 30% too narrow, by our tests."], "values": {"r²SCAN_gap_without_the_coupling_eV": 3.35, "r²SCAN_gap_with_the_coupling_eV": 3.27, "valence_top_at": "near k = (0.14, 0.14, 0.09)", "conduction_bottom_at": "Γ", "valence_spin_splitting_meV": 110, "conduction_spin_splitting_meV": 0, "conduction_spin_splitting_coefficient_α_eV_Å": "under 0.05"}, "structure": {"cell": {"a": 4.936, "c": 5.391}, "sites": [["Al", "1a", 0, 0, 0], ["Ac", "1d", "1/3", "2/3", 0.5], ["Se", "1e", "2/3", "1/3", 0], ["O", "6l", 0.3474, 0.0587, 0.1923]], "relaxed_in": "r²SCAN", "starting_structure": "a calculated one from the Alexandria database"}, "ground_state": {"method": "r²SCAN", "program": "dft", "energy_above_hull_meV_per_atom": 48, "magnetic_order": "none"}, "notes_on_the_results": {"notes": ["Without the coupling, neither edge is a threefold level that lies clear of the other bands, so no split-off energy is given.", "Spins at the valence edge: the band's two branches lie 109 meV apart. The edge is a valley away from the k-points at which time reversal makes them meet, so it has no linear coefficient. Of such points the band comes nearest to the edge at M, 225 meV lower, near which its branches part by 2αk, with α of 0.34 eV Å along [2 1 0] and next to nothing across it.", "Spins at the conduction edge: the band's two branches lie within 1 meV of each other. Near Γ they have no splitting that is linear in k, or one with a coefficient under 0.05 eV Å. The fit gives about 0.011, which is too small to be resolved here."]}, "run_times": {"this_property": ["r²SCAN+SOC single point with band energies (9 atoms, 96 k-points, with a search for the band edges over many further k-points): 67 s on 16 vCPUs (Intel Xeon)."]}}